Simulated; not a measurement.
{"formula": "Cu2ZnGeS4", "space_group": "I-4", "property": "core-level shift in X-ray photoemission", "of": {"line": "Zn 2p", "reference": "zinc, in space group 194"}, "method": {"name": "r²SCAN without spin–orbit coupling, with a core electron taken out of one atom in a supercell of 64 atoms, and the valence electrons relaxed (ΔSCF). Our own script subtracts the reference crystal's result", "program": "VASP 6.6.1, with our DFT code and pydefect 0.10.1 for a charged supercell's images", "known_error": "In our tests on 31 lines of mostly covalent crystals with a gap and no oxygen or halogen, it missed the measured shifts by 0.3 eV on average, usually too high, and by about 0.9 in diamond, AlN and ZnS, while in ionic oxides most shifts were about 1 eV too high."}, "notes": ["The hole leaves the supercell charged. The screening part includes a correction of +0.24 eV for its periodic images, with the electrons' permittivity of 8.2 that our DFT code gives in r²SCAN.", "Counted from the valence band's top, as the known error's measurements of such crystals are too, a shift tells as much of that top as of the atom's charge. Counted from the Fermi level, as most spectra are, the line would lie higher by up to that top's real distance from the conduction band. The top is r²SCAN's, whose error differs between kinds of state, so a small shift between two crystals with unlike tops may be the functional's.", "A positive shift is a higher binding energy than the reference's. The initial-state part is from the level's depth in the ground state, and the screening part is positive where the hole is screened less well than in the reference. Satellites, vibrations and surfaces are left out.", "The level's depth is from the crystal's own cell, and the screening part from two runs of the supercell with the same settings, with the hole and without. There the hole's atom is a species of its own, and the others may have softer PAW files.", "The reference was calculated at its measured structure.", "The remaining notes are on the crystal's structure and ground state.", "r²SCAN puts Cu's and Ag's filled d levels too high, so such a compound's gap is typically 0.6 to 1.1 eV too narrow, and can close."], "values": {"binding_energy_from_the_valence_band_top_eV": 1021.95, "binding_energy_shift_eV": 0.15, "initial_state_part_eV": -0.83, "screening_part_eV": 0.98, "counted_from": "the valence band's top", "reference_counted_from": "the Fermi level"}, "structure": {"cell": {"a": 5.308, "c": 10.526}, "sites": [["Cu", "2a", 0, 0, 0], ["Cu", "2c", 0, 0.5, 0.25], ["Zn", "2b", 0, 0, 0.5], ["Ge", "2d", 0, 0.5, 0.75], ["S", "8g", 0.2423, 0.2501, 0.8729]], "relaxed_in": "r²SCAN", "starting_structure": "a calculated one from the Materials Cloud three-dimensional crystals database, as copied in the data set Massive Atomic Diversity"}, "ground_state": {"method": "r²SCAN", "program": "our DFT code", "energy_above_hull_meV_per_atom": 0, "magnetic_order": "none"}, "run_times": {"this_property": ["Our DFT code, r²SCAN DFPT permittivity and Born charges with their ground state (8 atoms, 245 k-points, 245-point k-mesh for the density and further k-points of its own for the field's response): 25 s on 16 vCPUs (AMD EPYC).", "pydefect, image-charge correction: 1 s on 4 vCPUs (Intel Xeon).", "Its runs, timed or not, include those on its reference."]}}